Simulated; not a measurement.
{"formula": "Ac4AuS7", "space_group": "C2/m", "property": "Bader charges", "method": {"name": "r²SCAN+rVV10, with Bader's analysis of the density", "program": "our DFT code", "known_error": "In our tests on over 100 crystals, our DFT code's and VASP's mean charges of an element differed by 0.01 e in the median, and by about 0.3 e at most, in perchlorates, where our DFT code's match a calculation with all the electrons."}, "notes": ["Sites are numbered by element in the order of the structure's list, and are given only where an element's atoms differ by 0.05 e or more.", "A Bader charge is not an oxidation state: in a salt it's usually smaller, and in an alloy it also counts how the atoms share the space.", "Our own script averages the atoms' charges, and gives any maximum of the density on a bond between two like atoms of a non-metal or metalloid to those atoms.", "Electrons between the atoms, as in an electride, count as an atom's unless the density has a maximum there.", "The values leave out spin–orbit coupling."], "structure": {"cell": {"a": 15.664, "b": 5.031, "c": 10.784, "beta": 130.14}, "sites": [["Au", "2a", 0, 0, 0], ["Ac", "4i", 0.2731, 0, 0.6669], ["Ac", "4i", 0.413, 0, 0.2147], ["S", "2b", 0, 0.5, 0], ["S", "4i", 0.0724, 0, 0.2723], ["S", "4i", 0.2097, 0, 0.8598], ["S", "4i", 0.36, 0, 0.4459]], "relaxed_in": "r²SCAN+rVV10", "starting_structure": "a calculated one from the Alexandria database"}, "values": {"mean_charges_e": {"Au": 0.2, "Ac": 2.09, "S": -1.22}, "charges_of_unlike_sites_e": {"Ac1": 2.06, "Ac2": 2.12, "S1": -0.95, "S2": -1.07, "S3": -1.34, "S4": -1.38}, "mean_basin_volumes_Å3": {"Au": 25.0, "Ac": 24.4, "S": 28.9}}, "ground_state": {"method": "r²SCAN+rVV10", "program": "our DFT code", "energy_above_hull_meV_per_atom": 62, "magnetic_order": "none"}, "run_times": {"this_property": ["Our DFT code, r²SCAN+rVV10 single point with Bader charges (12 atoms, 300 k-points): 41 s on 16 vCPUs (Intel Xeon)."]}}